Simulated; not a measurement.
{"formula": "Ge4Se3S", "space_group": "Pmn2_1", "property": "effective masses", "method": {"name": "r²SCAN without spin–orbit coupling or phonons, as the bare bands' conductivity masses, averaged over each edge's carriers at 300 K", "program": "The DFT code and BoltzTraP2 26.3.1", "known_error": "In our tests against HSE06 with spin–orbit coupling, r²SCAN's mean masses were 8% off for the electrons of 12 semiconductors and 13% off for the holes of nine, which were mostly too light."}, "notes": ["A carrier's mass is the harmonic mean over directions.", "The distance to the next band is the least at one k-point, among the states within 0.1 eV of the edge.", "Coordinates of k are in the reciprocal axes of the conventional cell."], "values": {"electron_mass_mₑ": 0.45, "electron_masses_by_direction_mₑ": {"along c": 0.32, "along a": 0.45, "along b": 0.81}, "electron_density_of_states_mass_mₑ": 1.4, "effective_density_of_conduction_states_at_300_K_per_cm3": 4.2e+19, "conduction_bottom_at": "near k = (0.02, 0.49, 0.49)", "distance_to_the_next_conduction_band_eV": 0.0, "hole_mass_mₑ": 0.4, "hole_masses_by_direction_mₑ": {"along a": 0.22, "along b": 0.38, "along c": 2.6}, "hole_density_of_states_mass_mₑ": 1.1, "effective_density_of_valence_states_at_300_K_per_cm3": 2.7e+19, "valence_top_at": "near k = (0, 0.5, 0.28)", "distance_to_the_next_valence_band_eV": 0.0}, "structure": {"cell": {"a": 11.241, "b": 5.733, "c": 5.728}, "sites": [["Ge", "2a", 0, 0.2074, 0], ["Ge", "2a", 0, 0.7789, 0.4755], ["Ge", "4b", 0.2488, 0.7232, 0.9951], ["Se", "2a", 0, 0.2253, 0.5438], ["Se", "4b", 0.2499, 0.2703, 0.0458], ["S", "2a", 0, 0.7881, 0.0502]], "relaxed_in": "r²SCAN", "starting_structure": "a calculated one from the Alexandria database"}, "ground_state": {"method": "r²SCAN", "program": "dft", "energy_above_hull_meV_per_atom": 94, "magnetic_order": "none"}, "notes_on_the_results": {"notes": ["Two bands meet at the conduction bottom.", "The remaining notes are on the crystal's structure and ground state.", "At its size, the gap in r²SCAN is typically 20 to 40% too narrow, by our tests, and can be under half the real one."]}, "run_times": {"this_property": ["r²SCAN single point with band energies, 6 runs (16 atoms, 24 k-points): from 12 s (bands at 36 k-points) to 64 s (bands at 320 k-points) on 16 vCPUs (AMD EPYC), summing to 4.3 min.", "r²SCAN single point with band energies (16 atoms, 24 k-points, bands at 2 k-points): 17 s on 4 vCPUs (AMD EPYC).", "BoltzTraP2, band interpolation and Boltzmann transport (16 atoms, 10 bands, 704 irreducible k-points): 16 s on 4 vCPUs (Intel Xeon).", "Together these used 72 vCPU-minutes."]}}